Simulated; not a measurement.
{"formula": "Cs4Ce3NdS8", "space_group": "R-3m", "property": "band gap", "method": {"name": "HSE06, without phonons or spin–orbit coupling", "program": "our DFT code", "known_error": "We have no test on such magnets, and in our tests on 44 magnetic insulators of 3d metals HSE06 missed the measured gap by 0.7 eV on average."}, "notes": ["Whether the gap is direct is left open, since the calculated cell is nearly 4 copies of a smaller one, whose bands it folds together.", "Real 4f levels can lie within the gap, and absorb light below it.", "The remaining notes are on the crystal's structure and ground state.", "Nd is calculated as trivalent, with its 4f electrons held in the core, so their moment and levels are left out. Its PAW file is pslibrary's, regenerated with an added f projector that was set by agreement with VASP.", "r²SCAN leaves the 4f electron of trivalent Ce at the Fermi level, which can make an insulator a metal. A partly filled 4f shell has several states in r²SCAN, and a calculation can end in one that is up to 0.1 eV per atom above the lowest.", "r²SCAN+rVV10 can choose the wrong magnetic order, or give one to a crystal that really has none."], "caution": "The crystal's structure or ground state is in some doubt; see the notes after the results.", "values": {"band_gap_eV": 2.79, "gap_type": null, "least_direct_gap_eV": null}, "structure": {"cell": {"a": 8.489, "c": 24.097}, "sites": [["Cs", "3a", 0, 0, 0], ["Cs", "9e", 0.5, 0, 0], ["Ce", "9d", 0.5, 0, 0.5], ["Nd", "3b", 0, 0, 0.5], ["S", "6c", 0, 0, 0.2292], ["S", "18h", 0.1673, 0.8327, 0.104]], "relaxed_in": "r²SCAN+rVV10", "starting_structure": "a calculated one from the Alexandria database"}, "ground_state": {"method": "r²SCAN+rVV10", "program": "our DFT code", "energy_above_hull_meV_per_atom": 2, "band_gap_eV": 0.6, "magnetic_order_without_the_4f_moments_of_Nd": "ferromagnetic", "kind_of_order_is_decided_in_this_method": false}, "notes_on_the_results": {"notes": ["The remaining notes are on the crystal's structure and ground state.", "The magnetic order is undecided, since the lowest states are too close to rank with confidence.", "The magnetic order is in doubt, since the runs that ranked the orders may have filled the orbitals differently."]}, "run_times": {"this_property": ["Our DFT code, HSE06 single point with band energies (16 atoms, 16 k-points, bands at 2 k-points, spin-polarised): 7.4 min on 16 vCPUs (Intel Xeon)."]}}